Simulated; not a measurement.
{"formula": "V6IrSi", "space_group": "Pm-3", "property": "relaxed structure and formation energy", "method": {"name": "r²SCAN", "program": "dft", "known_error": "On alloys and other crystals with few anions or none in our tests, it missed measured formation enthalpies by 0.05 eV per atom and volumes by 1.5% on average. Its competing phases and elements may have used any of our builds. Put on one zero, their energies agreed within 0.13 meV per atom in nine of ten, but about one magnetic run in fifty ended in another state."}, "notes": ["A learned potential took the relaxation's first steps, and DFT finished it. No distortion of lower symmetry was looked for, except any that an order of spins or orbitals brings, so the crystal may be unstable against one.", "The values with spin–orbit coupling rest on a further run, with no atom moved. All the others leave it out.", "The hull is built from a list of measured and predicted phases of these elements, in the same method. Most of those were relaxed by a learned potential and then loosely by DFT, which in a few left the potential's cell as it was.", "In our tests the cohesive energies of 22 transition metals missed by 0.4 eV per atom on average, and a compound carries its elements' errors in proportion.", "The states at the Fermi level are averaged over about 0.1 eV.", "The formation energy is relative to bcc V, fcc Ir and diamond Si.", "Our list of phases has no other structure of this formula, so none was compared."], "structure": {"cell": {"a": 4.72}, "sites": [["V", "6f", 0.2509, 0, 0.5], ["Ir", "1a", 0, 0, 0], ["Si", "1b", 0.5, 0.5, 0.5]], "relaxed_in": "r²SCAN", "before_relaxation": {"source": "a calculated one, made by putting other elements into a structure from the Materials Project or the Crystallography Open Database and relaxing it with the learned potential PET-OMat", "space_group": "Pm-3", "cell": {"a": 4.742}, "sites": [["V", "6f", 0.2515, 0, 0.5], ["Ir", "1a", 0, 0, 0], ["Si", "1b", 0.5, 0.5, 0.5]]}}, "values": {"formation_energy_eV_per_atom": -0.517, "energy_above_hull_meV_per_atom": 19, "cohesive_energy_eV_per_atom": 5.49, "band_gap_eV": 0.0, "states_at_fermi_level_per_eV_per_atom": 1.04, "unenhanced_sommerfeld_coefficient_mJ_per_K2_per_mol_of_atoms": 2.46, "density_g_per_cm3": 8.31, "volume_Å3_per_atom": 13.14, "magnetic_order": "none", "formation_energy_with_spin_orbit_eV_per_atom": -0.524, "band_gap_with_spin_orbit_eV": 0.0, "states_at_fermi_level_with_spin_orbit_per_eV_per_atom": 1.02, "dimensions_of_bonding": 3, "is_polar": false, "nearest_neighbours_Å": {"V–V": 2.35, "V–Ir": 2.64, "V–Si": 2.64}, "neighbours": {"V": "10 V (1 at 2.35, 1 at 2.37 and 8 at 2.89 Å), 2 Si at 2.64 Å and 2 Ir at 2.64 Å", "Ir": "12 V at 2.64 Å [icosahedron]", "Si": "12 V at 2.64 Å [icosahedron]"}, "lowest_mixture_of_other_formulas": [{"formula": "V3Ir", "space_group": "Pm-3n", "share_of_atoms": 0.5, "formation_energy_eV_per_atom": -0.563, "structure_is_from": "the Materials Project"}, {"formula": "V3Si", "space_group": "Pm-3n", "share_of_atoms": 0.5, "formation_energy_eV_per_atom": -0.509, "structure_is_from": "the Materials Project"}], "energy_above_that_mixture_meV_per_atom": 19}, "notes_on_the_results": {"notes": ["The relaxed crystal is itself among the listed phases, one from OQMD.", "No lower state came from starting with parallel or opposed spins."]}, "run_times": {"relaxation_and_ground_state": ["r²SCAN single point, 8 runs (8 atoms): from 7 s (432 k-points, light settings) to 25 s (432 k-points, spin-polarised, light settings) on 4 vCPUs (AMD EPYC), summing to 1.8 min.", "r²SCAN single point, 3 runs (16 atoms, spin-polarised, light settings): from 11 s (6×6×6 k-mesh) to 15 s (216 k-points) on 16 vCPUs (AMD EPYC), summing to 40 s.", "r²SCAN relaxation (8 atoms, 432 k-points, 4 steps): 11 s on 4 vCPUs (AMD EPYC).", "r²SCAN single point with band energies (8 atoms, 432 k-points, bands at 121 k-points): 12 s on 4 vCPUs (AMD EPYC).", "r²SCAN single point with density of states (8 atoms, 250 k-points, 2,000-point k-mesh for the density of states): 13 s on 4 vCPUs (AMD EPYC).", "r²SCAN+SOC single point with density of states (8 atoms, 250 k-points, 2,000-point k-mesh for the density of states): 8 s on 16 vCPUs (AMD EPYC).", "Together these used 22 vCPU-minutes."]}}